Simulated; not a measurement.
{"formula": "K4NaPa3Se8", "space_group": "R-3m", "property": "orbital make-up of the electronic states", "method": {"name": "r²SCAN+rVV10, with Löwdin's projections of the states", "program": "our DFT code", "known_error": "In our tests on 61 crystals, our DFT code and VASP agreed within 0.05 eV on a centre and 1 point on a share nine times in ten, but another choice of orbitals often changes a share by 10 to 60% of itself, and typically moves a centre by 0.1 eV, or by 0.3 for an early metal's d and 0.7 for a metal's p."}, "notes": ["Our DFT code projects the states on free atoms' orbitals, made orthogonal by Löwdin's method, and our own script averages over energy, so counts and shares are approximate.", "A shell's centre is the mean energy of the middle 80% of its filled states, over all its element's atoms, and its marks are the means around their 10% and 90% points. Its count includes its share of the bonds, so a formally empty shell has one too.", "Energies are from the Fermi level, and states are counted down to −12 eV, or −17 for K 3p, Pa 6d and Se 4p. A shell may have gaps between its marks, so its centre is a mean and needn't be a level. Weight in a distant band can pull a mark far out, and the centre too.", "In reality the 5f states of Pa are much changed by spin–orbit coupling and by correlation, which are left out, so their figures are only a rough guide.", "Densities of states are of both spins, and are converged to about 5%, except beside narrow peaks and in dips. Those at the Fermi level are averaged over about 0.1 eV, so beside a steep edge they take in its tail.", "The empty d shell of K isn't projected on, though those of Ca, Sr and Ba are. So the other atoms' figures take in part of that weight, and can read up to about a fifth higher than they would beside one of those three.", "The rest of the states lies in shells that aren't named, such as most elements' outer s, or in no orbital, as between the atoms. Most metals' empty p shells aren't projected on, so their neighbours' counts and shares take in part of that weight.", "The d shell of Pa is wide enough to take in part of the neighbours' states, so its weight in the filled states and at the Fermi level can be too high.", "These states are calculated without spin–orbit coupling, which would split Se 4p.", "The remaining notes are on the crystal's structure and ground state.", "Few compounds of Pa have been made, so a missing competing phase is likelier than usual.", "A partly filled 5f shell has several states in r²SCAN, and a calculation can end in one that is up to 0.1 eV per atom above the lowest, with another gap and another ranking of the magnetic orders.", "r²SCAN puts the filled 5f levels of protactinium too high and the empty ones too low, which can close a gap, and then makes its magnetic order unreliable.", "r²SCAN+rVV10 can give a metal moments that are too large, or that the real one lacks, and can choose the wrong order."], "caution": "The crystal's structure or ground state is in some doubt; see the notes after the results.", "values": {"filled_shells": {"K 3p": {"electrons_per_atom": 6.0, "centre_eV": -15.07, "lower_mark_eV": -15.3, "upper_mark_eV": -14.6}, "Pa 6d": {"electrons_per_atom": 2.4, "centre_eV": null, "lower_mark_eV": null, "upper_mark_eV": -2.4}, "Pa 5f": {"electrons_per_atom": 1.8, "centre_eV": -1.09, "lower_mark_eV": -3.3, "upper_mark_eV": -0.1}, "Se 4p": {"electrons_per_atom": 4.7, "centre_eV": -3.42, "lower_mark_eV": -4.6, "upper_mark_eV": -2.5}}, "states_at_the_fermi_level_per_eV_per_atom": 0.39, "mean_states_per_eV_per_atom_in_ranges_from_the_fermi_level": {"−1.5 to 0 eV": 0.17, "−0.3 to 0 eV": 0.77, "0 to 0.3 eV": 0.3, "0 to 1.5 eV": 1.22}, "shares_at_the_fermi_level_percent": {"Pa 5f": 66, "Pa 6d": 24, "Se 4p": 5, "the rest": 4}, "states_at_the_fermi_level_per_eV_per_atom_of_its_element": {"Pa 6d": 0.5, "Pa 5f": 1.39, "Se 4p": 0.042}}, "structure": {"cell": {"a": 8.469, "c": 22.789}, "sites": [["K", "3a", 0, 0, 0], ["K", "9e", 0.5, 0, 0], ["Na", "3b", 0, 0, 0.5], ["Pa", "9d", 0.5, 0, 0.5], ["Se", "6c", 0, 0, 0.2377], ["Se", "18h", 0.1605, 0.8395, 0.0966]], "relaxed_in": "r²SCAN+rVV10", "starting_structure": "a calculated one from the Alexandria database"}, "ground_state": {"method": "r²SCAN+rVV10", "program": "our DFT code", "energy_above_hull_meV_per_atom": 25, "magnetic_order": "ferromagnetic", "kind_of_order_is_decided_in_this_method": false}, "notes_on_the_results": {"notes": ["Part of Pa 6d lies far down, among the s bands, which pull its lower mark down to −13.4 eV, and can pull its centre too, which comes out at −4.94 eV, so neither is given as a value.", "Within 1.5 eV of the Fermi level the density of states, per eV and atom and averaged over about 0.1 eV, is highest (2.85) at +1.35 eV. Unaveraged, it is under 0.002, as in a gap or a very light band, from about −2.18 to −0.33 eV.", "The remaining notes are on the crystal's structure and ground state.", "The ground state's moments on protactinium are the spins alone, without the orbital moments that spin–orbit coupling brings. The real moments on protactinium, and their order, may be quite different, or they may vanish.", "The magnetic order is undecided, since the lowest states are too close to rank with confidence."]}, "run_times": {"this_property": ["Our DFT code, r²SCAN+rVV10 single point with density of states (16 atoms, 5×5×5 k-mesh, 10×10×10 k-mesh for the density of states, spin-polarised): 3.4 min on 16 vCPUs (Intel Xeon)."]}}